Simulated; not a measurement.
{"formula": "YSnF7", "space_group": "P2_1/c", "property": "point defect", "of": {"defect": "Tm on Y's site"}, "method": {"name": "HSE06 supercell at one k-point, with the atoms held where r²SCAN left them after a search in PBEsol, and corrected for its size, with the 4f electrons of Tm held in the core, as many as Tm³⁺ has", "program": "VASP 6.6.1, with our DFT code for the band gap and the permittivities, and pydefect 0.10.1 for the correction", "known_error": "This sort of defect wasn't checked systematically, but donors' levels deeper than 0.1 eV were 0.3 eV from measured ones on average, and anion vacancies' 0.5 eV; any level at which the 4f shell of Tm gains or loses an electron is missing, and so is any charge that needs one."}, "notes": ["Charges from +2 to −2 were calculated, in a supercell of 72 atoms whose images lie 10.5 Å apart. There, at one mean-value k-point, away from Γ, VASP relaxed 18 defect structures with PBEsol, and then, with r²SCAN, the best at each charge that the defect held. A relaxation stops, often at its first step in the second functional, once it is predicted to gain under 4 meV more in the first or 8 meV in the second, and that gain is counted. One that runs out of steps may have up to 50 meV left. The size correction (after Kumagai and Oba) uses a static permittivity of 5.8 to 6.6 by axis.", "VASP then ran HSE06 on four of the defect's structures and on the perfect cell, with the atoms held. Those are the states that were stable in r²SCAN or might become so, and the hybrid hasn't tested any other charge. The valence-band top is the perfect cell's highest level, moved by r²SCAN's step from its k-point to the true top, and the gap of 7.7 eV is HSE06's by our DFT code. These values leave out spin–orbit coupling, which hardly changes the ground state's gap.", "An electron that might trap itself beside it wasn't sought.", "The remaining notes are on the crystal's structure and ground state.", "The gap of a halide in r²SCAN is typically 25 to 35% too narrow, by our tests."], "caution": "Some of these results are doubtful; see the notes after them.", "structure": {"cell": {"a": 8.868, "b": 5.563, "c": 11.966, "beta": 117.62}, "sites": [["Y", "4e", 0.1866, 0.2416, 0.2654], ["Sn", "4e", 0.2719, 0.7433, 0.0431], ["F", "4e", 0.0226, 0.7415, 0.9462], ["F", "4e", 0.0327, 0.5864, 0.7332], ["F", "4e", 0.2558, 0.5448, 0.1741], ["F", "4e", 0.2723, 0.0252, 0.1426], ["F", "4e", 0.2782, 0.055, 0.4553], ["F", "4e", 0.2908, 0.5492, 0.4171], ["F", "4e", 0.479, 0.2268, 0.3605]], "relaxed_in": "r²SCAN", "starting_structure": "a calculated one from the Materials Project"}, "values": {"stable_charges": null, "transition_levels": null}, "ground_state": {"method": "r²SCAN", "program": "our DFT code", "energy_above_hull_meV_per_atom": 0, "magnetic_order": "none"}, "notes_on_the_results": {"notes": ["Its levels in HSE06 aren't settled, since the study in r²SCAN, with self-interaction taken out, traps a hole on it, and the hybrid binds it less than that study does, and by under 0.6 eV if at all, on a structure from that study.", "Counting from the valence-band top, the study from r²SCAN's energies, in the same gap, has (+1/0) at 2.09 eV; (0/−2) at 6.84 eV. That study's energy at a charge of +1 isn't plain r²SCAN's, whose self-interaction tends to spread a carrier. The trapped hole's energy is taken from its orbital, as calculated in the same structure without that carrier. Not all of that study's levels are settled.", "These further numbers aren't settled. By HSE06's own states, at +1, 0, −1 and −2, (+1/0) lies 0.59 eV above the valence-band top, and (0/−2) lies 0.84 eV below the conduction-band bottom."]}, "run_times": {"this_property": ["Our DFT code, r²SCAN single point (36 atoms, 24 k-points): 19 s on 4 vCPUs (Intel Xeon).", "Our DFT code, HSE06 single point (36 atoms, 12 k-points): 1.7 min on 16 vCPUs (Intel Xeon).", "Our DFT code, r²SCAN single point with band energies (36 atoms, 48 k-points, bands at 4 k-points): 18 s on 16 vCPUs (Intel Xeon).", "Our DFT code, r²SCAN DFPT Γ-point phonons, permittivity and Born charges with their ground state (36 atoms, 24 k-points, further k-points of its own for the field's response): 2.0 min on 16 vCPUs (AMD EPYC).", "pydefect, finite-size charge corrections, 27 runs: 2 to 3 s each on 4 vCPUs, summing to 65 s.", "Its runs, timed or not, include those on the perfect crystal, and the semilocal search for the defect's structures."]}}